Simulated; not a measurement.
{"formula": "CoRh2Te2", "space_group": "Ibam", "property": "electric field gradients and quadrupole couplings", "method": {"name": "r²SCAN", "program": "dft", "known_error": "In our tests on 74 crystals, none a known magnet or with a U, 83 quadrupole couplings lay typically 10% from the measured ones, but small ones can be far off, and in four salts with nearly degenerate d orbitals Fe's Mössbauer splittings were mostly 1.6 to 3 times too large."}, "notes": ["The gradients are for atoms at rest. Vzz is the tensor's principal value of largest size. A coupling is the size of eQVzz/h, for the isotope's tabulated quadrupole moment Q (Stone, IAEA, INDC(NDS)-0833, 2021).", "Spin–orbit coupling is left out, which can move the gradients at and beside Te. In our tests it moved some heavy elements' by next to nothing, and Bi's in Bi₂Se₃ by over half.", "The gradients are those of the magnetic state, whose order, uneven filling of the orbitals or slight distortion can give a site a gradient or an asymmetry that the structure's symmetry forbids. Where it makes a site's atoms differ, the largest is given. An NQR line leaves out the hyperfine field of that order, which would split it.", "The remaining notes are on the crystal's structure and ground state.", "r²SCAN can give a metal moments that are too large, or that the real one lacks, and can choose the wrong order.", "r²SCAN puts the magnetic metals Cr, Fe and Co too low in energy beside many of their compounds, so this crystal's energy above the hull may be too high."], "caution": "Some of these results are doubtful; see the notes after them.", "structure": {"cell": {"a": 6.216, "b": 10.905, "c": 5.117}, "sites": [["Co", "4a", 0, 0, 0.25], ["Rh", "8j", 0.1387, 0.3941, 0], ["Te", "8j", 0.2307, 0.1481, 0]], "relaxed_in": "r²SCAN", "starting_structure": "a calculated one from the Alexandria database"}, "values": {"sites": {"Co": {"Vzz_1e21_V_per_m2": 5.4, "asymmetry": 0.65, "Vzz_axis": "along a", "isotope": "59Co", "quadrupole_coupling_size_MHz": 54.9, "highest_NQR_line_MHz": 11.2}, "Rh": {"Vzz_1e21_V_per_m2": 5.9, "asymmetry": 0.43}, "Te": {"Vzz_1e21_V_per_m2": 5.61, "asymmetry": 0.39}}}, "ground_state": {"method": "r²SCAN", "program": "dft", "energy_above_hull_meV_per_atom": 149, "magnetic_order": "antiferromagnetic"}, "notes_on_the_results": {"notes": ["By Löwdin's projections, Co's d orbitals hold 7.98 electrons, and dxy + dx²−y² − (dxz + dyz)/2 − dz² is +0.18, with z along the axis of Vzz. These counts move charge from anions to cations, so they compare only between sites with like neighbours, and to about 0.03 electron. A positive imbalance makes Vzz more positive, but uneven p orbitals, which aren't counted, often outweigh it.", "At Rh and Te, a coarser mesh of k-points may change the gradient by up to a quarter, or by 0.04 × 10²¹ V/m² where it is small."]}, "run_times": {"this_property": ["r²SCAN single point with electric field gradients, 2 runs (20 atoms, spin-polarised): 47 s (252 k-points) and 85 s (550 k-points) on 16 vCPUs (AMD EPYC).", "r²SCAN single point (20 atoms, 252 k-points, spin-polarised): 70 s on 16 vCPUs (AMD EPYC).", "Together these used 54 vCPU-minutes."]}}